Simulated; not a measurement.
{"property": "adsorption energy", "adsorbate": "O", "adsorbate_name": "oxygen atom", "adsorbate_formula": "O", "surface": "bare wurtzite ZnO(10-10)", "series": ["Adsorption of single atoms on bare wurtzite ZnO(10-10), changing the element", "Adsorption of OHx on bare wurtzite ZnO(10-10), changing the number of H", "Adsorption of O on the bare nonpolar faces of hexagonal semiconductors, changing the compound", "Adsorption of O on bare oxides, changing the oxide", "Adsorption of O on wurtzite ZnO(10-10), changing how the surface is ended"], "definition": "The energy of the slab with one adsorbate, less those of the relaxed clean slab and the free adsorbate, so that a negative one means binding. It has no zero-point, thermal or spin–orbit term.", "method": "Plane-wave PAW DFT, with a dipole correction and Gaussian smearing of 0.01 eV, extrapolated to none. r²SCAN+rVV10 relaxed the slabs at a cutoff of 570 eV with the Γ point. rev-vdW-DF2, RPBE-D3, HSE06-D3 and ωB97M-V are self-consistent single points on those structures, at 510 eV (570 for ωB97M-V). D3 is the dftd3 library's, with zero damping for RPBE and Becke–Johnson damping for HSE06. The free adsorbate is in a box, at Γ. The DFT code's cutoffs are the middle of a smooth edge, and its single points have its search for lower electronic states. The slab's runs have no spin, and that with the adsorbate was tested for a magnetic state. Another of this case's structures may have a partly filled band, so this one and the clean slab also had single points with a Γ-centred 3×3 mesh. Those move its energy in r²SCAN+rVV10 only by 0.02 eV (1% of the first value), and the first mesh's values are kept. The lowest few structures were ranked again on the denser mesh, which gives the other relaxed structures' energies.", "slab": "The slab was cut from the bulk crystal, with 4 bilayers, of which the lowest 2 are held. Its back is bare and relaxed. Its cell has 64 Zn and 64 O, and one adsorbate on one side, which is 0.75 per nm².", "search": "The learned potential PET-MAD with D3 proposed poses from 64 starts and 8 further moves. DFT took a few steps in 14 trials, starting with 0 or 2 unpaired electrons, and went on to relax 4. The search didn't look for reactions with the surface or for sites beneath it, which may lie lower. Starts were put in contact, so a barrier may lie between the gas and a structure here.", "known_errors": "Against 25 measured energies of small molecules on bare MgO, TiO₂ and ZnO, r²SCAN+rVV10 passed our check. It missed them by 0.12 eV on average (20% of their mean), always binding too strongly, and changes between like cases by 0.08 eV (23%). The other methods' errors in the energies were 9% in rev-vdW-DF2, 17% in RPBE-D3, 24% in HSE06-D3 and 19% in ωB97M-V. None of those adsorbates was a radical or a reactive fragment, so this case counts as unchecked. In 76 adsorptions of molecules on silicon and, less often, its oxide and nitride, mostly weak ones, the mean differences from our values corrected to CCSD(T) were 8% (0.05 eV) for r²SCAN+rVV10, 10% for rev-vdW-DF2, 12% for ωB97M-V, 15% for RPBE-D3 and 17% for HSE06-D3. In 70 random cases, two searches that were at least as thorough as this one differed by over 0.05 eV in five (by up to 1.2 eV, or about 50%), and in a sixth only one of them found a minimum with the molecule whole. So a lower structure is missed in a few per cent or more. In 25 cases, 1.3 to 2 times the area moved the energy by 0.02 eV on average (1%), and 0.19 at most. In 27 cases on nine crystalline faces, a slab half as thick again moved it by 0.01 eV on average (1%) and 0.08 at most, but on rutile TiO₂(110) the thickness moved it by up to 0.3 eV (12%).", "adsorption_energy_eV": {"r²SCAN+rVV10": -1.81, "rev-vdW-DF2": -2.15, "RPBE-D3": -1.88, "HSE06-D3": -1.64, "ωB97M-V": -1.73}, "the_same_from_half_of_O2_eV": {"r²SCAN+rVV10": 1.02, "rev-vdW-DF2": 0.93, "RPBE-D3": 1.02, "HSE06-D3": 1.07, "ωB97M-V": 0.95}, "in_r²SCAN+rVV10": {"geometry": {"about": "A bond here is a distance within 0.4 Å of the sum of two covalent radii, or 0.3 Å with H.", "binding": "It is bonded to 1 O and 1 Zn of the surface. Within the slab 1 Zn–O bond opened.", "bonds_to_the_surface": {"adsorbate O to surface Zn (which had bonds to 3 O)": {"ang": [1.86], "bond_index_ICOBI": [0.37]}, "adsorbate O to surface O (which had bonds to 3 Zn)": {"ang": [1.5], "bond_index_ICOBI": [0.95]}}, "height_of_its_lowest_O_over_the_outermost_O_ang": 1.16, "largest_move_in_the_slab_but_for_H_ang": {"Zn": 0.43}, "shortest_distance_to_its_periodic_images_ang": 10.39}, "parts_of_the_energy_eV": {"straining_the_slab": 1.14, "joining_the_two_in_those_shapes": -2.95}, "rVV10's_term_within_the_whole_eV": -0.07, "bader_charges_e": {"net_on_the_adsorbate's_atoms": -0.57, "at_its_closest_bonds_before_and_after": {"surface Zn (which had bonds to 3 O)": [1.25, 1.27], "surface O (which had bonds to 3 Zn)": [-1.25, -0.78]}}, "shift_of_the_vacuum_level_on_adsorption_eV": 0.28, "moments_muB": {"free_adsorbate": 2.0, "clean_slab": 0.0, "slab_with_the_adsorbate": 0.0, "of_which_on_the_adsorbate_by_hirshfeld": 0.0}, "vibrations": {"about": "Harmonic and unscaled. The slab is fixed but for atoms bonded to the adsorbate (unless 6.5 or more times as heavy as their partner), so some modes are partly the slab's. The zero-point change is with all of it fixed. The adsorbed list has only modes with over 12% of their kinetic energy on the adsorbate. Modes against the surface are rough, and those under 100 cm⁻¹ aren't listed.", "adsorbed_per_cm": [845], "change_of_zero_point_energy_on_adsorption_eV": 0.08}, "other_relaxed_structures": [{"binding": "It is bonded to 1 O and 1 Zn of the surface.", "closest_bonds": ["adsorbate O to surface Zn (which had bonds to 3 O), 1.99 Å", "adsorbate O to surface O (which had bonds to 3 Zn), 1.51 Å"], "energy_from_the_same_zero_eV": -1.69}, {"binding": "It is bonded to 2 Zn of the surface.", "closest_bonds": ["adsorbate O to surface Zn (which had bonds to 3 O), 1.95 Å", "adsorbate O to surface Zn (which had bonds to 3 O), 1.95 Å"], "moment_muB": 2.0, "energy_from_the_same_zero_eV": -1.53}], "structure": {"about": "In Å, from the slab's nearest atom, with z along the outward normal.", "cell_ang": [[12.903, 0.0, 0.0], [0.0, 10.392, 0.0], [0.0, 0.0, 26.0]], "adsorbate": ["O 0.00 -0.90 1.20"], "nearest_atoms_of_the_slab": ["O 0.00 0.00 0.00", "Zn 0.00 -2.34 0.02", "Zn -1.71 0.37 -0.79", "Zn 1.71 0.37 -0.79", "O -1.59 -2.88 -0.91", "O 1.59 -2.88 -0.91", "O -3.25 -0.27 0.06", "O 3.25 -0.27 0.06", "Zn -3.21 -2.09 -0.26", "Zn 3.21 -2.09 -0.26"]}}, "orbital_levels_from_the_vacuum_eV": {"about": "A thin slab's edges differ from a thick crystal's, and may be those of either face. An empty level within 1.2 eV of the vacuum is left out.", "r²SCAN+rVV10": {"clean_slab_over_the_whole_zone": {"highest_filled": -5.9, "lowest_empty": -4.64}, "free_adsorbate": {"highest_filled": -7.89, "lowest_empty": -5.43}, "with_the_adsorbate_on_the_mesh": {"highest_filled": -5.85, "lowest_empty": -4.9, "shares_of_those_on_the_adsorbate": [0.57, 0.01]}}, "HSE06": {"clean_slab_over_the_whole_zone": {"highest_filled": -6.7, "lowest_empty": -4.16}, "free_adsorbate": {"highest_filled": -9.06, "lowest_empty": -4.72}, "with_the_adsorbate_on_the_mesh": {"highest_filled": -6.68, "lowest_empty": -4.43, "shares_of_those_on_the_adsorbate": [0.57, 0.0]}}}, "runs_below": "They are those on the slab with its adsorbate, and any that ran out of memory. The references' had like inputs, and are left out with their warnings. The first steps were stopped after six on purpose, which the DFT code can call a failure.", "run_times": ["search for poses with the learned potential PET-MAD-S 1.6.0 and D3 (129 atoms): 566 s on 16 vCPUs (AMD EPYC).", "r²SCAN+rVV10 first steps from several poses in the DFT code, 4 runs (129 atoms): 279 to 627 s each on 8 vCPUs (AMD EPYC).", "r²SCAN+rVV10 relaxation, 2 runs (129 atoms): 89 to 304 s each on 8 vCPUs (AMD EPYC, Intel Xeon).", "r²SCAN+rVV10 forces at displaced structures, for vibrations, in the DFT code (129 atoms): 553 s on 8 vCPUs (AMD EPYC).", "r²SCAN+rVV10 single point, 3 runs (129 atoms): 145 to 549 s each on 8 vCPUs (AMD EPYC, Intel Xeon).", "rev-vdW-DF2 and RPBE single points (129 atoms): 29 s on 8 vCPUs (AMD EPYC).", "HSE06 single point (129 atoms): 13 s on one H200.", "ωB97M-V single point (129 atoms): 20 s on one H200.", "r²SCAN+rVV10 single point, 2 runs (129 atoms): 179 to 218 s each on 16 vCPUs (AMD EPYC 9755).", "r²SCAN+rVV10 single point (129 atoms): 538 s on 32 vCPUs (AMD EPYC 9755)."]}